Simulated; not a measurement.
{"formula": "Hf2Zn", "space_group": "I4/mmm", "property": "electron–phonon coupling and superconductivity", "method": {"name": "Harmonic phonons and their coupling to the electrons by linear response in r²SCAN, without spin–orbit coupling, and then the isotropic Eliashberg equations, with an assumed μ* of 0.13, the conventional value (arXiv:cond-mat/9604124), which we take at the phonons' root mean square energy", "program": "dft", "known_error": "In our tests on 39 superconductors it gave 0.3 to 5.5 times the measured transition temperature, and typically 1.3 times, on 20 its λ was typically 1.5 times the value inferred from experiment, and a few metals that hardly superconduct, or don't, got transitions of up to 12 K."}, "notes": ["The mesh of phonons stands for a supercell 11 Å wide. The electrons' smearing of 0.4 eV, with which the phonons were calculated, can hide a weak charge-density wave. For the sums over the Fermi surface, the phonons and their coupling were interpolated onto a much denser mesh.", "Our own script gets the gap at 0 K, which is Δ and not 2Δ, from the isotropic transition by Mitrović's fit, the coherence length from that gap, and the penetration depth from λ and the plasma energy, as means over directions for a crystal without defects."], "caution": "Some of these results are doubtful; see the notes after them.", "values": {"electron_phonon_coupling_lambda": 0.47, "lambda_by_the_element_that_moves": {"Hf": 0.34, "Zn": 0.13}, "three_lowest_branches_share_of_lambda_percent": 54, "most_strongly_coupled_share_of_the_zone_that_gives_half_of_lambda_percent": 39, "superconducting_temperature_K": 0.61, "superconducting_temperature_at_other_mu_star_K": {"0.10": 1.1, "0.16": 0.28}, "superconducting_temperature_anisotropic_K": 0.67, "superconducting_temperature_by_mcmillans_formula_K": 0.71, "superconducting_temperature_by_allen_and_dynes_formula_K": 0.72, "superconducting_gap_meV": 0.093, "london_penetration_depth_nm": 55, "coherence_length_nm": 710, "sommerfeld_coefficient_with_phonon_enhancement_mJ_per_K2_per_mol_of_formula_units": 6.9, "states_of_both_spins_at_fermi_level_per_eV_per_atom": 0.66, "plasma_energy_eV": 4.3, "root_mean_square_fermi_speed_1e6_m_per_s": 0.46, "coupling_weighted_logarithmic_mean_phonon_energy_meV": 12, "coupling_weighted_root_mean_square_phonon_energy_meV": 14, "lambda_times_mean_square_phonon_energy_meV2": 89, "phonon_energy_below_which_half_of_lambda_lies_meV": 12, "highest_phonon_energy_meV": 22}, "structure": {"cell": {"a": 3.234, "c": 11.2}, "sites": [["Hf", "4e", 0, 0, 0.3416], ["Zn", "2a", 0, 0, 0]], "relaxed_in": "r²SCAN", "starting_structure": "a calculated one from the Materials Project"}, "ground_state": {"method": "r²SCAN", "program": "dft", "energy_above_hull_meV_per_atom": 0, "magnetic_order": "none"}, "notes_on_the_results": {"notes": ["The anisotropic transition temperature is from equations that let the gap vary over the Fermi surface, and follow the density of states away from the Fermi level. At a quarter of that temperature, the middle 90% of the states at the Fermi level have gaps of 0.084 to 0.122 meV, a spread of 39% of their mean. With a transition under 1 K, that spread is unsure, and isn't among the values.", "With an eighth of the points on the mesh for the Fermi surface, λ comes out within 1%, and the transition within 0.1 K. The full mesh's density of states is within 3% of the converged one. The phonons' own mesh wasn't refined. The phonons were calculated directly at none of the wavevectors that would double the primitive cell, so an instability there could be missed."]}, "run_times": {"this_property": ["r²SCAN single point (3 atoms, 147 k-points): 4 s on 4 vCPUs (Intel Xeon 6975P-C).", "r²SCAN relaxation, 2 runs (3 atoms, 4 steps): 5 s (800 k-points) and 11 s (3,888 k-points) on 4 vCPUs (AMD EPYC 9R45).", "r²SCAN DFPT electron–phonon coupling with its ground state, Boltzmann resistivity and Eliashberg equations (3 atoms, 675 k-points, 25-point q-mesh, 12,800-point fine k- and q-mesh): 41 min on 16 vCPUs (AMD EPYC).", "Together these used 11 vCPU-hours."]}}